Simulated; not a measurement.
{"formula": "C16H11OCl", "space_group": "P1", "property": "spin–orbit splittings at the band edges", "method": {"name": "r²SCAN with spin–orbit coupling", "program": "dft", "known_error": "In our tests on 11 semiconductors with no atom heavier than tellurium, r²SCAN's split-off energies were typically 5% under the measured ones (in Carrier and Wei, arXiv:cond-mat/0403409), while its gaps are usually too narrow, and its spin splittings have had only one test against measurement (Sakano et al., arXiv:1205.3005)."}, "notes": ["The bands, and so the gap, were made self-consistent with spin–orbit coupling, with no atom moved.", "Coordinates of k are in the reciprocal axes of the conventional cell.", "The remaining notes are on the crystal's structure and ground state.", "In a crystal of molecules, the gap in r²SCAN+rVV10 was typically 35 to 45% narrower than by G₀W₀ in our tests."], "values": {"r²SCAN_gap_without_the_coupling_eV": 2.35, "r²SCAN_gap_with_the_coupling_eV": 2.35, "valence_top_at": "zone-boundary point k = (0, 0, 0.5)", "conduction_bottom_at": "zone-boundary point k = (0, 0, 0.5)", "valence_spin_splitting_meV": 0, "valence_spin_splitting_coefficient_α_eV_Å": "under 0.05", "conduction_spin_splitting_meV": 0, "conduction_spin_splitting_coefficient_α_eV_Å": "under 0.05"}, "structure": {"cell": {"a": 3.795, "b": 6.417, "c": 12.065, "alpha": 92.06, "beta": 95.59, "gamma": 102.69}, "sites": [["C", "1a", 0, 0, 0], ["C", "1a", -0.0029, 0.9438, 0.474], ["C", "1a", 0.1086, 0.8451, 0.5677], ["C", "1a", 0.1151, 0.1641, 0.4646], ["C", "1a", 0.1417, 0.7421, 0.1727], ["C", "1a", 0.212, 0.0872, 0.0998], ["C", "1a", 0.2837, 0.9613, 0.1863], ["C", "1a", 0.3415, 0.9703, 0.6524], ["C", "1a", 0.3501, 0.2895, 0.5487], ["C", "1a", 0.4621, 0.1899, 0.6422], ["C", "1a", 0.4989, 0.9012, 0.7603], ["C", "1a", 0.7114, 0.2838, 0.7411], ["C", "1a", 0.7339, 0.1049, 0.8151], ["C", "1a", 0.858, 0.7776, 0.99], ["C", "1a", 0.9287, 0.6499, 0.0757], ["C", "1a", 0.9417, 0.1442, 0.914], ["H", "1a", 0.0133, 0.6748, 0.5758], ["H", "1a", 0.0173, 0.2362, 0.3913], ["H", "1a", 0.0866, 0.3105, 0.9316], ["H", "1a", 0.3211, 0.2585, 0.1098], ["H", "1a", 0.285, 0.827, 0.8106], ["H", "1a", 0.4479, 0.0313, 0.2626], ["H", "1a", 0.4438, 0.4608, 0.543], ["H", "1a", 0.6508, 0.7779, 0.745], ["H", "1a", 0.6964, 0.7013, 0.9147], ["H", "1a", 0.8216, 0.4786, 0.0671], ["H", "1a", 0.8128, 0.8485, 0.4075], ["O", "1a", 0.872, 0.4716, 0.7596], ["Cl", "1a", 0.2364, 0.5778, 0.2775]], "relaxed_in": "r²SCAN+rVV10", "starting_structure": "a measured one from the Crystallography Open Database"}, "ground_state": {"method": "r²SCAN+rVV10", "program": "dft", "energy_above_hull_meV_per_atom": 200, "magnetic_order": "none"}, "notes_on_the_results": {"notes": ["Without the coupling, neither edge is a threefold level that lies clear of the other bands, so no split-off energy is given.", "Spins at the valence edge: the band's two branches lie within 1 meV of each other. Near the zone-boundary point k = (0, 0, 0.5) they have no splitting that is linear in k, or one with a coefficient under 0.05 eV Å. The fit gives about 0.007, which is too small to be resolved here.", "Spins at the conduction edge: the band's two branches lie within 1 meV of each other. Near the zone-boundary point k = (0, 0, 0.5) they have no splitting that is linear in k, or one with a coefficient under 0.05 eV Å."]}, "run_times": {"this_property": ["r²SCAN single point (29 atoms, 36 k-points): 20 s on 4 vCPUs (Intel Xeon).", "r²SCAN single point (29 atoms, 160 k-points): 16 s on 16 vCPUs (AMD EPYC).", "r²SCAN single point with band energies, 2 runs (29 atoms, 36 k-points): 8 s (bands at 24 k-points) and 14 s (bands at 148 k-points) on 16 vCPUs (AMD EPYC).", "r²SCAN+SOC single point with band energies (29 atoms, 36 k-points, with a search for the band edges over many further k-points): 48 s on 16 vCPUs (AMD EPYC).", "Together these used 24 vCPU-minutes."]}}